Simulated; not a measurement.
{"formula": "Ni3Si", "space_group": "Pm-3m", "property": "optical response and colour of a metal", "method": {"name": "r²SCAN", "program": "dft", "known_error": "In our tests on 21 metals, its reflectance near 633 nm missed the measured one by 4 percentage points in the median, but by 19 to 28 in copper, TiN and AuAl₂, and in an earlier test by 38 in VN."}, "notes": ["The spectrum is that of independent particles, without local fields or spin–orbit coupling. The free electrons' damping isn't calculated, but taken as 0.1 eV. The transitions between bands are smeared by 0.1 eV, and their lifetimes, which would smooth peaks and dips, are left out.", "A reflectance is a flat surface's at normal incidence, and the colour is that of its mirror reflection in daylight. They and ε are means over polarisations. The film is free-standing and has that mean ε, and the sunlight is AM1.5G. The sphere is far smaller than the wavelength, and a value for a range is a mean over photon energy.", "The lowest plasmon is taken as the first energy at which ε₁ rises through zero with an ε₂ under 2, or under 5 if that zero is sharp. The strongest peak of energy loss can lie far higher. Over 8 eV ε₁ often grazes zero, so the plasmon can be many eV wide, and another zero could have counted. Its energy hasn't been tested against measurement."], "caution": "The crystal's structure or ground state is in some doubt; see the notes after the results.", "structure": {"cell": {"a": 3.464}, "sites": [["Ni", "3c", 0, 0.5, 0.5], ["Si", "1a", 0, 0, 0]], "relaxed_in": "r²SCAN", "starting_structure": "a calculated one from the Materials Project"}, "values": {"unscreened_plasma_energy_of_free_electrons_eV": 1.99, "lowest_plasmon_eV": 20.28, "interband_onset_eV": null, "reflectance_percent": {"450 nm": 62, "550 nm": 69, "633 nm": 69, "650 nm": 70}, "permittivity_at_633_nm": {"ε1": -14, "ε2": 31}, "interband_ε2": {"0.5 eV": 19, "0.75 eV": 31, "1 eV": 55, "1.25 eV": 86, "1.5 eV": 55, "2 eV": 30, "3 eV": 9.3, "5 eV": 7.9}, "plasmonic_quality_−ε1/ε2_at_633_nm": 0.44, "colour_CIELAB": {"L*": 86, "a*": -2, "b*": 5, "C*": 6}, "sunlight_absorbed_by_an_opaque_piece_percent": 34, "daylight_through_a_10_nm_film_percent": 17, "absorption_of_a_small_sphere_in_water_um2_per_um3": {"400 to 700 nm": 16, "700 to 1350 nm": 2.2}, "mean_interband_ε2_from_800_to_2500_nm": 53}, "ground_state": {"method": "r²SCAN", "program": "dft", "energy_above_hull_meV_per_atom": 0, "magnetic_order": "none"}, "notes_on_the_results": {"notes": ["The mean ε₁ first rises through zero at 0.23 eV, but with an ε₂ of 42 that is too damped to count as a plasmon. The lowest zero that is sharp, or has little loss, is the plasmon at 20.28 eV.", "Up to 8 eV, the mean ε₂ of the transitions between bands has local peaks of 90 at 1.2 eV and 9.9 at 4.7 eV. It is already over 1 at 0.3 eV, the lowest energy that is looked at, so no onset is given. A clear window, in which it stays under 1 just above the plasmon, is looked for only where the plasmon lies under 5 eV.", "Between 0.5 and 5 eV, a small sphere of it in water absorbs with its most prominent peak at 3.84 eV, where its cross-section for each volume is 49 μm² per μm³ and ε is −0.39 + 7.0i. The sphere's plasmon needs ε₁ near −3.5 and a small ε₂.", "The remaining notes are on the crystal's structure and ground state.", "Learned potentials relaxed some other structures of this formula and put them higher, and DFT didn't calculate them, so one may still be lower."]}, "run_times": {"this_property": ["r²SCAN single point with independent-particle optics (4 atoms, 1,372 k-points, 30 empty bands): 78 s on 4 vCPUs (AMD EPYC)."]}}